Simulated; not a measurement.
{"formula": "Al2BiSb", "space_group": "I-42d", "property": "barrier to an ion's migration", "of": {"ion": "Al", "charge": 3, "mechanism": "interstitial", "path": "the easiest"}, "method": {"name": "r²SCAN+rVV10 in a supercell, on paths from nudged elastic bands in the learned potential PET-MAD", "program": "The DFT code, with UPET 0.3.1 and ASE 3.30 for the paths", "known_error": "For insulators' own interstitials we have compared only four barriers with measurements, and plain r²SCAN was 0.2 to 0.4 eV too low for F in three fluorites, and 0.06 for Ag in AgBr."}, "notes": ["The values leave out spin–orbit coupling.", "The remaining notes are on the crystal's structure and ground state.", "The ground state's two gaps alone don't show whether spin–orbit coupling has inverted the bands.", "Without spin–orbit coupling, the gap in r²SCAN+rVV10 of a compound of Pb, Bi or Po can be far wider than the real one, as it is in PbTe and Bi₂Te₃.", "With spin–orbit coupling a gap in r²SCAN+rVV10 is usually too narrow, unless the bands are inverted, so it needn't be nearer the real one than the gap without."], "structure": {"cell": {"a": 6.247, "c": 12.489}, "sites": [["Al", "8d", 0.2591, 0.25, 0.125], ["Bi", "4a", 0, 0, 0], ["Sb", "4b", 0, 0, 0.5]], "relaxed_in": "r²SCAN+rVV10", "starting_structure": "a calculated one from the Alexandria database"}, "values": {"barrier_eV": null}, "ground_state": {"method": "r²SCAN+rVV10", "program": "dft", "energy_above_hull_meV_per_atom": 14, "magnetic_order": "none"}, "notes_on_the_results": {"notes": ["No barrier is given, since with the charge of Al as a simple ion, the supercell of one of the interstitial's forms has an empty level that is no higher than the top of the crystal's valence band, so the interstitial wouldn't keep that charge in r²SCAN+rVV10.", "The search ran in the learned potential PET-MAD, in a supercell of 64 atoms that repeats every 12.5 Å, with the crystal's lattice held. The interstitial is made by adding Al³⁺, against a uniform background charge. A real interstitial may take a lower charge than that.", "As the potential relaxes it in this supercell, without DFT, the interstitial can rest in several forms. Form A is at (0.00, 0.00, 0.76), with 4 Al at 2.79 Å, 3 Bi at 3.10 to 3.17 Å and 3 Sb at 3.14 to 3.24 Å. Form B, which is 0.26 eV higher, is at (0.25, 0.25, 0.37), with 2 Sb at 2.74 Å, 2 Bi at 2.81 Å and 6 Al at 3.14 to 3.26 Å.", "Energies are counted from the interstitial's lowest form, and the potential's values, in the same supercell, are in brackets. Those values, all of the potential's other figures below and the lengths of the hops come from structures that the potential relaxed and DFT didn't. The interstitial's hop calculated in r²SCAN+rVV10 is one from form A to form B, of 2.68 Å along ⟨221⟩, with its saddle at 0.26 eV (0.83).", "The potential's own energies, on structures that it relaxed and DFT didn't, give 0.83 eV in this supercell. Taken as they stand, DFT's give a path along a, or along a like direction in a separate row at 0.26 eV. That figure fails a check, so it may be far off, and doesn't count as a value.", "In the supercell the potential has 0.83 eV for the saddle that limits its own easiest path, and on the same structures, with no atom moved, a second potential, PET-OMat, has 1.16 eV."]}, "run_times": {"this_property": ["The learned potential PET-MAD, relaxations and nudged elastic bands for an interstitial's hops, then single points of the smaller cell in PET-OMat (65 atoms, at least 6 paths, minima and saddles relaxed again with 321 atoms): 3.2 min on 16 vCPUs (AMD EPYC).", "The learned potential PET-MAD, finite-difference Hessian to precondition DFT's steps, 2 runs (65 atoms): 60 to 61 s each on 4 vCPUs (AMD EPYC).", "r²SCAN+rVV10 single point, 4 runs (65 atoms, 1 k-point, charged cell): 10 to 13 s each on 16 vCPUs (AMD EPYC), summing to 46 s.", "Together these used 72 vCPU-minutes."]}}